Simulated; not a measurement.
{"formula": "Sr2PbCl6", "space_group": "P4_2/mnm", "property": "spin–orbit splittings at the band edges", "method": {"name": "r²SCAN with spin–orbit coupling", "program": "dft", "known_error": "In our tests on 11 semiconductors with no atom heavier than tellurium, r²SCAN's split-off energies were typically 5% under the measured ones (in Carrier and Wei, arXiv:cond-mat/0403409), while its gaps are usually too narrow, and its spin splittings have had only one test against measurement (Sakano et al., arXiv:1205.3005)."}, "notes": ["The bands, and so the gap, were made self-consistent with spin–orbit coupling, with no atom moved.", "The crystal has an inversion, which with time reversal keeps every level twofold, so no band's spins are split.", "The ground state's gap with the coupling is from another run, whose band edges were sought in another way.", "The remaining notes are on the crystal's structure and ground state.", "Without spin–orbit coupling, the gap in r²SCAN+rVV10 of a halide of Tl or Pb is typically about 10% too narrow.", "With spin–orbit coupling a gap in r²SCAN+rVV10 is usually too narrow, so it needn't be nearer the real one than the gap without."], "structure": {"cell": {"a": 6.668, "c": 13.355}, "sites": [["Sr", "4e", 0, 0, 0.3332], ["Pb", "2a", 0, 0, 0], ["Cl", "4f", 0.3049, 0.3049, 0], ["Cl", "8j", 0.3046, 0.3046, 0.333]], "relaxed_in": "r²SCAN+rVV10", "starting_structure": "a calculated one from the Alexandria database"}, "values": {"r²SCAN_gap_without_the_coupling_eV": 5.02, "r²SCAN_gap_with_the_coupling_eV": 4.07, "valence_top_at": "R", "conduction_bottom_at": "R", "valence_spin_splitting_meV": 0, "valence_spin_splitting_coefficient_α_eV_Å": 0, "conduction_spin_splitting_meV": 0, "conduction_spin_splitting_coefficient_α_eV_Å": 0}, "ground_state": {"method": "r²SCAN+rVV10", "program": "dft", "energy_above_hull_meV_per_atom": 82, "magnetic_order": "none"}, "notes_on_the_results": {"notes": ["Without the coupling, neither edge is a threefold level that lies clear of the other bands, so no split-off energy is given."]}, "run_times": {"this_property": ["r²SCAN single point, 2 runs (18 atoms): 15 s (16 k-points) and 32 s (64 k-points) on 4 vCPUs (Intel Xeon).", "r²SCAN single point with band energies (18 atoms, 16 k-points, bands at 30 k-points): 32 s on 16 vCPUs (Intel Xeon).", "r²SCAN single point with band energies, 3 runs (18 atoms, 16 k-points): from 20 s (bands at 10 k-points) to 29 s (bands at 19 k-points) on 4 vCPUs (Intel Xeon), summing to 70 s.", "r²SCAN+SOC single point with band energies (18 atoms, 16 k-points, with a search for the band edges over many further k-points): 25 s on 16 vCPUs (Intel Xeon).", "Together these used 23 vCPU-minutes."]}}